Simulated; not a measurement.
{"formula": "TlMnCl3", "space_group": "Pm-3m", "property": "the elastic constants, and the bulk, shear and Young's moduli", "method": {"name": "small strains, starting from the crystal as relaxed in revPBE", "program": "our DFT code", "run_in": "revPBE", "as_run": ["Our DFT code strained the relaxed crystal, in revPBE."], "in_general": "The cell is strained slightly along each independent direction, its atoms are relaxed, and the elastic constants are read from the stresses, in the ground state's own method and magnetic order. The moduli are Hill's means for a dense polycrystal at 0 K. They say how a perfect crystal gives at first, and nothing of when it yields or breaks. Our DFT code, VASP or ABINIT gives the forces and stresses, and our own scripts fit the constants to them. Outside our DFT code they also relax the atoms, and they correct VASP's stress for its cutoff."}, "notes": ["Our DFT code strained the relaxed crystal, in revPBE."], "values": {"bulk_modulus_in_GPa": 28, "shear_modulus_in_GPa": 14, "Young's_modulus_in_GPa": 35}, "structure": {"cell": {"a": 5.132}, "sites": [["Tl", "1a", 0, 0, 0], ["Mn", "1b", 0.5, 0.5, 0.5], ["Cl", "3c", 0, 0.5, 0.5]], "relaxed_in": "revPBE", "starting_structure": "a calculated one from the Materials Project"}, "notes_on_the_results": {"notes": ["Elastic constants in GPa (atoms relaxed under strains of about 1%): C₁₁ = 45.0, C₁₂ = 20.2, C₄₄ = 14.5.", "A polycrystal, by Hill's mean: bulk modulus 28.4 GPa, shear modulus 13.7 GPa, Young's modulus 35.3 GPa, Poisson's ratio 0.29."]}, "run_times": {"this_calculation": ["Our DFT code, revPBE relaxation in a fixed cell for the elastic constants, 3 runs (10 atoms, 4×4×4 k-mesh, spin-polarised, 1 step): 5 to 8 s each on 4 vCPUs (AMD EPYC), summing to 20 s."]}}